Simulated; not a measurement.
{"formula": "Fe4IrGa", "space_group": "P4/mmm", "property": "electric field gradients and quadrupole couplings", "method": {"name": "r²SCAN", "program": "dft", "known_error": "These runs use the DFT code's usual PAW data, as the ground state did."}, "notes": ["The gradients are for atoms at rest. Vzz is the tensor's principal value of largest size. A coupling is the size of eQVzz/h, for the isotope's tabulated quadrupole moment Q (Stone, IAEA, INDC(NDS)-0833, 2021). A site's number counts its element's sites in the structure's order.", "Spin–orbit coupling is left out, which can move the gradients at and beside Ir. In our tests it moved some heavy elements' by next to nothing, and Bi's in Bi₂Se₃ by over half.", "The gradients are those of the magnetic state, whose order, uneven filling of the orbitals or slight distortion can give a site a gradient or an asymmetry that the structure's symmetry forbids. Where it makes a site's atoms differ, the largest is given. An NQR line leaves out the hyperfine field of that order, which would split it.", "The remaining notes are on the crystal's structure and ground state.", "r²SCAN puts the magnetic metals Cr, Fe and Co too low in energy beside many of their compounds, so one that has been made can seem unstable, most of all where that element is among its competing phases.", "The magnetic orders were compared without spin–orbit coupling, which is strong on Ir, and can change which is lowest.", "r²SCAN can give a metal moments that are too large, or that the real one lacks, and can choose the wrong order."], "caution": "Some of these results are doubtful; see the notes after them.", "structure": {"cell": {"a": 3.013, "c": 8.319}, "sites": [["Fe", "2g", 0, 0, 0.3374], ["Fe", "2h", 0.5, 0.5, 0.1787], ["Ir", "1a", 0, 0, 0], ["Ga", "1d", 0.5, 0.5, 0.5]], "relaxed_in": "r²SCAN", "starting_structure": "a calculated one from the Alexandria database"}, "values": {"sites": {"Fe1": {"Vzz_1e21_V_per_m2": -1.69, "asymmetry": 0.0}, "Fe2": {"Vzz_1e21_V_per_m2": 1.81, "asymmetry": 0.0}, "Ir": {"Vzz_1e21_V_per_m2": -6.44, "asymmetry": 0.0, "Vzz_axis": "along c (towards a neighbouring Fe)", "isotope": "191Ir", "quadrupole_coupling_size_MHz": 127, "highest_NQR_line_MHz": 63.5}, "Ga": {"Vzz_1e21_V_per_m2": -2.33, "asymmetry": 0.0, "isotope": "69Ga", "quadrupole_coupling_size_MHz": 9.63, "highest_NQR_line_MHz": 4.81}}}, "ground_state": {"method": "r²SCAN", "program": "dft", "energy_above_hull_meV_per_atom": 79, "magnetic_order": "ferromagnetic"}, "notes_on_the_results": {"notes": ["By Löwdin's projections in the DFT code, Ir's d orbitals hold 8.12 electrons, and dxy + dx²−y² − (dxz + dyz)/2 − dz² is 0.00, with z along the axis of Vzz. These counts move charge from anions to cations, so they compare only between sites with like neighbours, and to about 0.03 electron. A positive imbalance makes Vzz more positive, but uneven p orbitals, which aren't counted, often outweigh it.", "The gradient at Ir is less sure than the known error says.", "At Fe1, Fe2 and Ga, a coarser mesh of k-points may change the gradient by up to a quarter, or by 0.04 × 10²¹ V/m² where it is small."]}, "run_times": {"this_property": ["r²SCAN single point with electric field gradients (6 atoms, 5,054 k-points, spin-polarised): 3.8 min on 4 vCPUs (Intel Xeon).", "r²SCAN single point with electric field gradients on a coarser k-mesh as a check (6 atoms, 2,420 k-points, spin-polarised): 90 s on 4 vCPUs (Intel Xeon).", "r²SCAN single point (6 atoms, 1,152 k-points, spin-polarised): 95 s on 4 vCPUs (Intel Xeon).", "Together these used 28 vCPU-minutes."]}}